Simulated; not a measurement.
{"formula": "Ag6ZnF12", "space_group": "R-3", "property": "orbital make-up of the electronic states", "method": {"name": "r²SCAN, with Löwdin's projections of the states", "program": "our DFT code", "known_error": "In our tests on 61 crystals, our DFT code and VASP agreed within 0.05 eV on a centre and 1 point on a share nine times in ten, but another choice of orbitals often changes a share by 10 to 60% of itself, and typically moves a centre by 0.1 eV, or by 0.3 for an early metal's d and 0.7 for a metal's p."}, "notes": ["Our DFT code projects the states on free atoms' orbitals, made orthogonal by Löwdin's method, and our own script averages over energy, so counts and shares are approximate.", "A shell's centre is the mean energy of the middle 80% of its filled states, over all its element's atoms, and its marks are the means around their 10% and 90% points. Its count includes its share of the bonds, so a formally empty shell has one too.", "What a shell has below the lowest energy that is counted, as in the 2s bands of N, O and F, is left out, so its count can be short.", "In our tests against measurement (in arXiv:1505.05245 and arXiv:2007.11150), r²SCAN put the d states of Zn and Cd 1.6 to 3.2 eV too high.", "Energies are from the Fermi level, and states are counted down to −12 eV, or −17 for Zn 3d. A shell may have gaps between its marks, so its centre is a mean and needn't be a level. Weight in a distant band can pull a mark far out, and the centre too.", "Densities of states are of both spins, and are converged to about 5%, except beside narrow peaks and in dips. Those at the Fermi level are averaged over about 0.1 eV, so beside a steep edge they take in its tail.", "The rest of the states lies in shells that aren't named, such as most elements' outer s, or in no orbital, as between the atoms. Most metals' empty p shells aren't projected on, so their neighbours' counts and shares take in part of that weight.", "The remaining notes are on the crystal's structure and ground state.", "Without a U, r²SCAN can turn an insulating oxide or halide with moments into a metal.", "r²SCAN can give a metal moments that are too large, or that the real one lacks, and can choose the wrong order."], "structure": {"cell": {"a": 10.129, "c": 9.11}, "sites": [["Ag", "18f", 0.0535, 0.2564, 0.6562], ["Zn", "3a", 0, 0, 0], ["F", "18f", 0.0196, 0.2379, 0.4088], ["F", "18f", 0.0432, 0.1853, 0.8817]], "relaxed_in": "r²SCAN", "starting_structure": "a calculated one from the Alexandria database"}, "values": {"filled_shells": {"Ag 4d": {"electrons_per_atom": 9.5, "centre_eV": -2.28, "lower_mark_eV": -4.9, "upper_mark_eV": -1.0}, "Zn 3d": {"electrons_per_atom": 9.9, "centre_eV": -4.06, "lower_mark_eV": -5.7, "upper_mark_eV": -2.0}, "F 2p": {"electrons_per_atom": 5.7, "centre_eV": -4.01, "lower_mark_eV": -5.7, "upper_mark_eV": -1.4}}, "states_at_the_fermi_level_per_eV_per_atom": 0.36, "mean_states_per_eV_per_atom_in_ranges_from_the_fermi_level": {"−1.5 to 0 eV": 0.76, "−0.3 to 0 eV": 0.28, "0 to 0.3 eV": 0.36, "0 to 1.5 eV": 0.14}, "shares_at_the_fermi_level_percent": {"Ag 4d": 65, "F 2p": 32, "Zn 3d": 1, "the rest": 2}, "states_at_the_fermi_level_per_eV_per_atom_of_its_element": {"Ag 4d": 0.73, "Zn 3d": 0.054, "F 2p": 0.18}}, "ground_state": {"method": "r²SCAN", "program": "our DFT code", "energy_above_hull_meV_per_atom": 18, "magnetic_order": "ferromagnetic"}, "notes_on_the_results": {"notes": ["Within 1.5 eV of the Fermi level the density of states, per eV and atom and averaged over about 0.1 eV, is highest (1.46) at −1.35 eV. It stays above half of that from −2.53 to −0.83 eV, which reaches beyond those 1.5 eV. Within 1.5 eV of the Fermi level it is lowest (0.000) at +1.45 eV."]}, "run_times": {"this_property": ["Our DFT code, r²SCAN single point with density of states (19 atoms, 6×6×6 k-mesh, 11×11×11 k-mesh for the density of states, spin-polarised): 87 s on 16 vCPUs (AMD EPYC)."]}}